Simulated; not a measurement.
{"formula": "Co3Ni3Si2", "space_group": "R3m", "property": "plasma frequency and Fermi velocity", "method": {"name": "r²SCAN", "program": "The DFT code and BoltzTraP2 26.3.1", "known_error": "In our tests on 28 metals, its plasma frequencies missed the measured ones by 13% in the median and were mostly too high, most of all in the magnets Fe and FeSn, at 1.7 and 2.6 times the measured."}, "notes": ["BoltzTraP2 interpolated the bands from 5538 irreducible k-points. The sums over the Fermi surface are at 300 K, without spin–orbit coupling. The plasma frequency is Drude's, unscreened. All electrons are taken to have one mean free path λ, which isn't calculated. Correlations that make electrons heavier are left out.", "These are the figures of the magnetic order that is given, and can change much with that order.", "The remaining notes are on the crystal's structure and ground state.", "r²SCAN puts the magnetic metals Cr, Fe and Co too low in energy beside many of their compounds, so one that has been made can seem unstable, most of all where that element is among its competing phases.", "r²SCAN can give a metal moments that are too large, or that the real one lacks, and can choose the wrong order."], "values": {"plasma_frequency_eV": 6.06, "rms_fermi_velocity_1e5_m_per_s": 4.22, "resistivity_times_mean_free_path_1e-16_ohm_m2": 8.01, "lowest_plasma_frequency_eV": 5.71, "highest_plasma_frequency_eV": 6.23, "resistivity_times_mean_free_path_along_best_axis_1e-16_ohm_m2": 7.34, "resistivity_times_mean_free_path_along_worst_axis_1e-16_ohm_m2": 9.8, "spin_polarisation_of_current_percent": 76}, "structure": {"cell": {"a": 3.921, "c": 19.174}, "sites": [["Co", "3a", 0, 0, 0], ["Co", "3a", 0, 0, 0.2478], ["Co", "3a", 0, 0, 0.4976], ["Ni", "3a", 0, 0, 0.3728], ["Ni", "3a", 0, 0, 0.7489], ["Ni", "3a", 0, 0, 0.8742], ["Si", "3a", 0, 0, 0.1235], ["Si", "3a", 0, 0, 0.6237]], "relaxed_in": "r²SCAN", "starting_structure": "a guess, made by putting other elements into another crystal's structure, and relaxing or resizing it with learned potentials"}, "ground_state": {"method": "r²SCAN", "program": "dft", "energy_above_hull_meV_per_atom": 97, "magnetic_order": "ferromagnetic"}, "notes_on_the_results": {"notes": ["The plasma frequency is 6.23 eV in the ab plane and 5.71 along c, with a root mean square of 6.06.", "The resistivity times λ is 7.34 × 10⁻¹⁶ Ω m² in the ab plane and 9.80 along c, with a harmonic mean of 8.01.", "The mean plasma frequency is 5.69 eV for the majority spin and 2.10 eV for the minority spin, which add in squares. In these sums the two spins have 0.18 and 0.66 states per eV and atom, with root-mean-square velocities of 8.63 and 1.64 × 10⁵ m/s. With one relaxation time, the current's spin polarisation is 76%, in favour of the majority spin."]}, "run_times": {"this_property": ["r²SCAN single point with band energies, 22 runs (8 atoms, 1,350 k-points, spin-polarised): from 19 s (bands at 98 k-points) to 1.8 min (bands at 553 k-points) on 16 vCPUs, summing to 17 min.", "BoltzTraP2, band interpolation and Boltzmann transport, 4 runs (8 atoms, 14 bands): from 31 s (266 irreducible k-points) to 57 s (1,794 irreducible k-points) on 4 vCPUs (AMD EPYC), summing to 2.8 min.", "BoltzTraP2, band interpolation and Boltzmann transport (8 atoms, 14 bands, 5,538 irreducible k-points): 2.5 min on 32 vCPUs (AMD EPYC).", "Together these used 6.2 vCPU-hours."]}}